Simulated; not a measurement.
{"formula": "Ni2VSe4", "space_group": "C2/m", "property": "altermagnetism and spin splitting", "method": {"name": "r²SCAN", "program": "dft", "known_error": "Its classing of a given order agreed with a second analysis for all 137 antiferromagnets in our tests, so it is as sure as the calculated order and structure."}, "notes": ["In the calculated order, spins are opposed in all of the Ni–V pairs at 2.89 Å and in all of the Ni–Ni pairs at 3.37 Å. The real crystal's pattern can be another.", "The remaining notes are on the crystal's structure and ground state.", "Without a U, r²SCAN can turn an insulating sulfide or selenide with moments into a metal, as r²SCAN did GaV₄S₈ in our tests, though most such metals had no gap in HSE06 either.", "r²SCAN can give a metal moments that are too large, or that the real one lacks, and can choose the wrong order."], "values": {"is_altermagnet": false, "largest_spin_moment_within_a_sphere_μB": 1.54}, "structure": {"cell": {"a": 12.76, "b": 3.533, "c": 6.365, "beta": 118.8}, "sites": [["Ni", "4i", 0.2582, 0, 0.2825], ["V", "2a", 0, 0, 0], ["Se", "4i", 0.124, 0, 0.4532], ["Se", "4i", 0.3661, 0, 0.0316]], "relaxed_in": "r²SCAN", "starting_structure": "a calculated one from the Alexandria database"}, "ground_state": {"method": "r²SCAN", "program": "dft", "energy_above_hull_meV_per_atom": 41, "magnetic_order": "antiferromagnetic"}, "notes_on_the_results": {"notes": ["It isn't an altermagnet, since a translation takes one spin's atoms to the other's, which makes the two spins' bands the same at every k-point. None of the orders that were searched is one."]}}